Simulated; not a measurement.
{"formula": "C14H12CdO8S", "space_group": "P2/c", "property": "spin–orbit splittings at the band edges", "method": {"name": "r²SCAN with spin–orbit coupling", "program": "dft", "known_error": "In our tests on 11 semiconductors with no atom heavier than tellurium, r²SCAN's split-off energies were typically 5% under the measured ones (in Carrier and Wei, arXiv:cond-mat/0403409), while its gaps are usually too narrow, and its spin splittings have had only one test against measurement (Sakano et al., arXiv:1205.3005)."}, "notes": ["The bands, and so the gap, were made self-consistent with spin–orbit coupling, with no atom moved.", "The crystal has an inversion, which with time reversal keeps every level twofold, so no band's spins are split.", "Coordinates of k are in the reciprocal axes of the conventional cell.", "The remaining notes are on the crystal's structure and ground state.", "The gap in r²SCAN+rVV10 is typically 20 to 30% too narrow, by our tests."], "structure": {"cell": {"a": 12.957, "b": 5.191, "c": 12.046, "beta": 116.84}, "sites": [["Cd", "2e", 0, 0.0338, 0.25], ["H", "4g", 0.0828, 0.2565, 0.5983], ["H", "4g", 0.1151, 0.4078, 0.7263], ["H", "4g", 0.1329, 0.3171, 0.1008], ["H", "4g", 0.2808, 0.0048, 0.2373], ["H", "4g", 0.3386, 0.48, 0.9123], ["H", "4g", 0.486, 0.1703, 0.0474], ["C", "4g", 0.1451, 0.3767, 0.423], ["C", "4g", 0.2115, 0.2888, 0.0917], ["C", "4g", 0.2287, 0.4241, 0.0013], ["C", "4g", 0.2933, 0.1118, 0.1671], ["C", "4g", 0.3264, 0.3768, 0.9835], ["C", "4g", 0.3913, 0.0716, 0.1499], ["C", "4g", 0.4086, 0.2015, 0.0587], ["O", "4g", 0.0863, 0.2446, 0.682], ["O", "4g", 0.0778, 0.2643, 0.4567], ["O", "4g", 0.1447, 0.3223, 0.3194], ["O", "4g", 0.4539, 0.2813, 0.8216], ["S", "2f", 0.5, 0.8574, 0.25]], "relaxed_in": "r²SCAN+rVV10", "starting_structure": "a measured one from the Crystallography Open Database"}, "values": {"r²SCAN_gap_without_the_coupling_eV": 3.64, "r²SCAN_gap_with_the_coupling_eV": 3.64, "valence_top_at": "near k = (0.17, 0.5, −0.5)", "conduction_bottom_at": "zone-boundary point k = (0, 0.5, 0)", "valence_spin_splitting_meV": 0, "valence_spin_splitting_coefficient_α_eV_Å": 0, "conduction_spin_splitting_meV": 0, "conduction_spin_splitting_coefficient_α_eV_Å": 0}, "ground_state": {"method": "r²SCAN+rVV10", "program": "dft", "energy_above_hull_meV_per_atom": 198, "magnetic_order": "none"}, "notes_on_the_results": {"notes": ["Without the coupling, neither edge is a threefold level that lies clear of the other bands, so no split-off energy is given.", "The remaining notes are on the crystal's structure and ground state.", "Its volume ends 6% smaller than in the measured structure from which it began. The calculation leaves out thermal and zero-point expansion."]}, "run_times": {"this_property": ["r²SCAN single point, 2 runs (72 atoms): 12 s (16 k-points) and 19 s (63 k-points) on 16 vCPUs (AMD EPYC).", "r²SCAN single point with band energies, 2 runs (72 atoms, 16 k-points): 15 s (bands at 11 k-points) and 27 s (bands at 48 k-points) on 16 vCPUs (AMD EPYC).", "r²SCAN+SOC single point with band energies (72 atoms, 16 k-points, with a search for the band edges over many further k-points): 43 s on 16 vCPUs (AMD EPYC).", "Together these used 31 vCPU-minutes."]}}